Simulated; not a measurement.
{"formula": "BaNdGaO4", "space_group": "P2_12_12_1", "property": "point defect", "of": {"defect": "F on O's site", "site": ["O", "4a", 0.2436, 0.4469, 0.3036]}, "method": {"name": "HSE06 supercell at one k-point, with the atoms held where r²SCAN left them after a search in PBEsol, and corrected for its size", "program": "VASP 6.6.1, with our DFT code for the band gap and the permittivities, and pydefect 0.10.1 for the correction"}, "notes": ["A charge more negative than −1 would be unusual for this defect, and isn't counted. Its last electrons may be trapped on the host's atoms beside it.", "Only the nearest neighbours are listed, so longer bonds may be left out.", "The remaining notes are on the crystal's structure and ground state.", "Nd is calculated as trivalent, with its 4f electrons held in the core, so their moment and levels are left out. Its PAW file is pslibrary's, regenerated with an added f projector that was set by agreement with VASP.", "The gap in r²SCAN is usually too narrow, but the 4f levels that are left out, above all Pr's and Tb's, can really lie inside a wide gap, and make the real one narrower still."], "caution": "Some of these results are doubtful; see the notes after them.", "structure": {"cell": {"a": 5.861, "b": 7.113, "c": 9.942}, "sites": [["Ba", "4a", 0.0058, 0.0797, 0.4211], ["Nd", "4a", 0.0136, 0.2476, 0.7996], ["Ga", "4a", 0.0134, 0.5347, 0.4172], ["O", "4a", 0.0009, 0.9017, 0.9227], ["O", "4a", 0.1648, 0.7504, 0.4707], ["O", "4a", 0.2436, 0.4469, 0.3036], ["O", "4a", 0.2445, 0.9859, 0.183]], "relaxed_in": "r²SCAN", "starting_structure": "a measured one from the Crystallography Open Database"}, "values": {"host_band_gap_eV": 5.47, "stable_charges": [1, -1], "further_charges_may_be_stable": true, "transition_levels": [{"charges": "+1/-1", "above_valence_band_eV": 4.31, "below_conduction_band_eV": 1.17}]}, "ground_state": {"method": "r²SCAN", "program": "our DFT code", "energy_above_hull_meV_per_atom": 0, "magnetic_order_without_4f_moments": "none"}, "notes_on_the_results": {"notes": ["Charges from +1 to −3 were calculated, in a supercell of 112 atoms whose images lie 12.2 Å apart. There, at one mean-value k-point, away from Γ, VASP relaxed 20 defect structures with PBEsol, and then, with r²SCAN, the best at each charge that the defect held. A relaxation stops, often at its first step in the second functional, once it is predicted to gain under 4 meV more in the first or 8 meV in the second, and that gain is counted. One that runs out of steps may have up to 50 meV left. The size correction (after Kumagai and Oba) uses a static permittivity of 17.2 to 19.2 by axis. Of three sites it is on the one that is lowest at a charge of +1, by 0.33 and 0.37 eV in PBEsol. Its other charges were started only there, and on another site its levels may differ. Of the four sites that O has, only three were calculated.", "VASP then ran HSE06 on five of the defect's structures and on the perfect cell, with the atoms held. Those are the states that were stable in r²SCAN or might become so, and the hybrid hasn't tested any other charge. The valence-band top is the perfect cell's highest level, moved by r²SCAN's step from its k-point to the true top, and the gap of 5.5 eV is HSE06's by our DFT code. The 4f electrons of Nd are held in the core, so any band edge, level or trapping that they would bring is left out.", "The study in r²SCAN has these doubts. At a charge of −3, but for the move of the conduction-band bottom to HSE06's, electrons are bound hardly more deeply than in the perfect crystal, if at all, and may lie on the host. So that charge isn't counted. Whether a charge more negative than −1 is stable isn't known, since that turns on an energy that this method can't give. The hybrid ran only on its structures, so a level beside a charge of −3 isn't settled here either.", "As the Fermi level rises through the gap, the defect's charge seems to go from +1 to −1, then −3. (+1/−1) lies 4.31 eV above the valence-band top and 1.17 eV below the conduction-band bottom. It takes more than one electron at once (negative U), and there the charge 0 lies 0.51 eV higher. (−1/−3) isn't settled, and came out 4.67 eV above the valence-band top and 0.80 eV below the conduction-band bottom. It takes more than one electron at once (negative U), and there the charge −2 lies 0.52 eV higher.", "Counting from the valence-band top, the study from r²SCAN's energies, in the same gap, has (+1/−1) at 4.20 eV; (−1/−3) at 4.57 eV. Not all of that study's levels are settled.", "At a charge of +1, it has 1 Ga at 2.15 Å, 2 Nd at 2.44 to 2.84 Å and 2 Ba at 2.93 to 3.02 Å, where O had 1 Ga at 1.87 Å, 2 Nd at 2.34 to 2.60 Å and 2 Ba at 2.83 to 3.18 Å. At a charge of −1, it has 2 Ga at 2.23 to 2.62 Å, 1 Nd at 2.37 Å, 1 O at 2.59 Å and 2 Ba at 2.62 to 2.69 Å, where O had 1 Ga at 1.87 Å, 2 Nd at 2.34 to 2.60 Å and 1 Ba at 2.83 Å (of which 1 Nd is now 4.18 Å away), and lies 1.6 Å off the site, and one O atom has moved 0.9 Å off its site. At a charge of −3, it has 2 Ga at 2.20 to 2.62 Å, 1 Nd at 2.39 Å, 1 O at 2.60 Å and 2 Ba at 2.62 to 2.76 Å, where O had 1 Ga at 1.87 Å, 2 Nd at 2.34 to 2.60 Å and 1 Ba at 2.83 Å (of which 1 Nd is now 4.20 Å away), and lies 1.7 Å off the site, and 2 O atoms have moved 0.9 Å off their sites.", "HSE06 often makes so wide a gap too narrow, by a few tenths of an eV or, in the widest, by over 2 eV, so levels may lie further from one edge or both than is given, and one just inside the true gap may be missed."], "on_the_method": {"known_error": "Twenty donors' levels were 0.13 eV from measured ones on average, but the eight deeper than 0.1 eV were 0.3 off and the worst 1.2."}}, "run_times": {"this_property": ["Our DFT code, r²SCAN single point (28 atoms, 24 k-points): 18 s on 4 vCPUs (AMD EPYC).", "Our DFT code, HSE06 single point with band energies (28 atoms, 18 k-points, bands at 2 k-points): 4.8 min on 16 vCPUs (Intel Xeon).", "Our DFT code, r²SCAN single point with band energies (28 atoms, 60 k-points, bands at 4 k-points): 39 s on 4 vCPUs (AMD EPYC).", "Our DFT code, r²SCAN DFPT Γ-point phonons, permittivity and Born charges with their ground state (28 atoms, 24 k-points, 96-point k-mesh for the field's response in a reduced basis): 17 min on 16 vCPUs (AMD EPYC).", "pydefect, finite-size charge corrections, 25 runs: 2 to 6 s each on 4 vCPUs, summing to 72 s.", "Its runs, timed or not, include those on the perfect crystal, and the semilocal search for the defect's structures."]}}